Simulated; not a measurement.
{"formula": "RaTe2", "space_group": "C2/c", "property": "relaxed structure and formation energy", "method": {"name": "r²SCAN+rVV10", "program": "dft", "known_error": "On compounds with a large volume per atom in our tests, it missed measured formation enthalpies by 0.06 eV per atom and volumes by 1.7% on average."}, "notes": ["A learned potential took the relaxation's first steps, and DFT finished it. No distortion of lower symmetry was looked for, except any that an order of spins or orbitals brings, so the crystal may be unstable against one.", "The values with spin–orbit coupling rest on a further run, with no atom moved. All the others leave it out.", "The hull is built from a list of measured and predicted phases of these elements, in the same method. Most of those were relaxed by a learned potential and then loosely by DFT, which in a few left the potential's cell as it was.", "The formation energy is relative to bcc Ra and trigonal Te.", "Nearly all the compounds of Ra from which the hull is built are copies of like elements' compounds, so a missing competing phase is likelier than usual.", "Radium has no stable isotope, so this crystal is radioactive.", "Without spin–orbit coupling, a narrow gap in r²SCAN+rVV10 of a compound of Sb, Te, Hg or Tl can be too wide as well as too narrow.", "With spin–orbit coupling a gap in r²SCAN+rVV10 is usually too narrow, so it needn't be nearer the real one than the gap without."], "caution": "Some of these results are doubtful; see the notes after them.", "structure": {"cell": {"a": 10.875, "b": 5.334, "c": 10.07, "beta": 117.46}, "sites": [["Ra", "4e", 0, 0.1153, 0.25], ["Te", "8f", 0.1538, 0.3851, 0.0314]], "relaxed_in": "r²SCAN+rVV10", "before_relaxation": {"source": "a guess, made by putting other elements into another crystal's structure, with its cell estimated from like compounds, by learned potentials and a fit to DFT's volumes", "space_group": "C2/c", "cell": {"a": 10.909, "b": 5.369, "c": 10.115, "beta": 118.56}, "sites": [["Ra", "4e", 0, 0.1202, 0.25], ["Te", "8f", 0.1549, 0.3788, 0.0309]]}}, "values": {"formation_energy_eV_per_atom": -1.333, "energy_above_hull_meV_per_atom": 31, "cohesive_energy_eV_per_atom": 3.56, "band_gap_eV": 0.6, "gap_is_direct": false, "least_direct_gap_eV": 0.67, "density_g_per_cm3": 6.17, "volume_Å3_per_atom": 43.19, "magnetic_order": "none", "formation_energy_with_spin_orbit_eV_per_atom": -1.328, "band_gap_with_spin_orbit_eV": 0.48, "least_direct_gap_with_spin_orbit_eV": 0.55, "dimensions_of_bonding": 3, "is_polar": false, "nearest_neighbours_Å": {"Te–Te": 2.84, "Ra–Te": 3.59}, "neighbours": {"Ra": "8 Te (2 at 3.59, 2 at 3.62 and 4 at 3.68 Å)", "Te": "2 Te at 2.84 and 3.34 Å and 4 Ra (1 at 3.59, 1 at 3.62 and 2 at 3.68 Å)"}, "lowest_mixture_of_other_formulas": [{"formula": "RaTe3", "space_group": "P-42_1m", "share_of_atoms": 0.667, "formation_energy_eV_per_atom": -1.049, "structure_is_by_analogy": true}, {"formula": "RaTe", "space_group": "Fm-3m", "share_of_atoms": 0.333, "formation_energy_eV_per_atom": -1.994, "structure_is_by_analogy": true}], "energy_above_that_mixture_meV_per_atom": 31}, "notes_on_the_results": {"notes": ["With a gap as narrow as this crystal's, r²SCAN+rVV10 can put the wrong valley lowest, as it does in Ge.", "Through its 8 Te, Ra shares edges with 10 Ra, and corners with 4 Ra.", "Another structure of this formula, one built by analogy with a form of BaTe₂, in space group I4/mcm, lies 22 meV per atom below the crystal. That structure has a formation energy of −1.354 eV per atom and 41.2 Å³ per atom, and is listed with 6 atoms in its primitive cell. On its own mesh of k-points, that structure's gap is 0.9 eV in r²SCAN+rVV10 (a full calculation, which looks between those k-points, may find it up to 1 eV narrower, or closed).", "The relaxed crystal is itself among the listed phases, one built by analogy with a form of BaSe₂.", "No moments survive from a start with parallel spins.", "The band gap is indirect, from the zone-boundary point k = (0.5, 0.5, −0.5) to the zone-boundary point k = (1, 0, 0). The least direct gap lies at the zone-boundary point k = (0.5, 0.5, −0.5). Here k is in the reciprocal axes of the conventional cell."]}, "run_times": {"relaxation_and_ground_state": ["The learned potential PET-MAD, first guess at the structure, which DFT may not use (6 atoms): 13 s on 4 vCPUs (AMD EPYC).", "r²SCAN+rVV10 single point, 2 runs (6 atoms): 30 s (60 k-points) and 1.7 min (48 k-points, spin-polarised) on 4 vCPUs (Intel Xeon).", "r²SCAN+rVV10 relaxation, 2 runs (6 atoms): 26 s (192 k-points, 6 steps) and 50 s (81 k-points, 13 steps) on 16 vCPUs (AMD EPYC).", "r²SCAN+rVV10 single point with band energies (6 atoms, 98 k-points, bands at 155 k-points): 24 s on 16 vCPUs (Intel Xeon).", "r²SCAN+rVV10 single point with band energies (6 atoms, 98 k-points, bands at 14 k-points): 40 s on 4 vCPUs (Intel Xeon).", "r²SCAN+rVV10+SOC single point with band energies, 2 runs (6 atoms, 60 k-points): 46 s (bands at 10 k-points) and 9.2 min (with a search for the band edges over many further k-points) on 16 vCPUs (Intel Xeon).", "Together these used 3.3 vCPU-hours."]}}